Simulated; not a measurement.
{"formula": "La6ScIn", "space_group": "P4/mmm", "property": "Bader charges", "method": {"name": "r²SCAN, with Bader's analysis of the density", "program": "our DFT code", "known_error": "In our tests on over 100 crystals, our DFT code's and VASP's mean charges of an element differed by 0.01 e in the median, and by about 0.3 e at most, in perchlorates, where our DFT code's match a calculation with all the electrons."}, "notes": ["Sites are numbered by element in the order of the structure's list, and are given only where an element's atoms differ by 0.05 e or more.", "A Bader charge is not an oxidation state: in a salt it's usually smaller, and in an alloy it also counts how the atoms share the space.", "Our own script averages the atoms' charges, and gives any maximum of the density on a bond between two like atoms of a non-metal or metalloid to those atoms."], "caution": "Some of these results are doubtful; see the notes after them.", "structure": {"cell": {"a": 5.123, "c": 10.301}, "sites": [["La", "1a", 0, 0, 0], ["La", "1b", 0, 0, 0.5], ["La", "4i", 0, 0.5, 0.2525], ["Sc", "1c", 0.5, 0.5, 0], ["In", "1d", 0.5, 0.5, 0.5]], "relaxed_in": "r²SCAN", "starting_structure": "a calculated one from the Alexandria database"}, "values": {"mean_charges_e": null}, "ground_state": {"method": "r²SCAN", "program": "our DFT code", "energy_above_hull_meV_per_atom": 40, "magnetic_order": "antiferromagnetic"}, "notes_on_the_results": {"notes": ["A run for this analysis departs from the ground state's: a moment differs by 0.29 μB. So one of the two isn't converged, or they are in different states. For that reason its figures, which follow, don't count as the crystal's values.", "Bader charges, in e, as each element's mean: La +0.28, Sc −0.08 and In −1.61.", "Where an element's atoms differ, their charges by site are: La1 +0.02, La2 +0.50 and La3 +0.29.", "The atoms' regions have mean volumes, in Å³, of: La 33.2, Sc 29.9 and In 41.0.", "The remaining notes are on the crystal's structure and ground state.", "Only some starts reach its moments, and DFT often gives such a metal moments that the real one lacks, so this one's may not be real."]}, "run_times": {"this_property": ["Our DFT code, r²SCAN single point with Bader charges, 2 runs (16 atoms, 200 k-points, spin-polarised): 49 to 50 s each on 16 vCPUs (AMD EPYC)."]}}